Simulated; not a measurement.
{"formula": "ScCo4In", "space_group": "P6_3mc", "property": "band gap", "method": {"name": "HSE06, without phonons or spin–orbit coupling", "program": "dft", "known_error": "In our tests HSE06 closed several narrow gaps, of up to 0.3 eV, and an optical one of 0.75 eV. A zero can also be false where the real crystal has a lower symmetry."}, "notes": ["The remaining notes are on the crystal's structure and ground state.", "r²SCAN puts the magnetic metals Cr, Fe and Co too low in energy beside many of their compounds, so one that has been made can seem unstable, most of all where that element is among its competing phases.", "r²SCAN can give a metal moments that are too large, or that the real one lacks, and can choose the wrong order."], "structure": {"cell": {"a": 4.893, "c": 15.984}, "sites": [["Sc", "2a", 0, 0, 0], ["Sc", "2b", "1/3", "2/3", 0.2498], ["Co", "2b", "1/3", "2/3", 0.7177], ["Co", "2b", "1/3", "2/3", 0.9668], ["Co", "6c", 0.1647, 0.8353, 0.8425], ["Co", "6c", 0.4987, 0.5013, 0.0923], ["In", "2a", 0, 0, 0.1872], ["In", "2b", "1/3", "2/3", 0.4369]], "relaxed_in": "r²SCAN", "starting_structure": "a calculated one from the Open Quantum Materials Database"}, "values": {"band_gap_eV": 0.0}, "ground_state": {"method": "r²SCAN", "program": "dft", "energy_above_hull_meV_per_atom": 6, "band_gap_eV": 0.0, "magnetic_order": "ferromagnetic"}, "notes_on_the_results": {"notes": ["Neither spin has a gap at the Fermi level in HSE06."]}, "run_times": {"this_property": ["HSE06 single point with band energies (24 atoms, 72 k-points, bands at 2 k-points, spin-polarised): 4.7 min on 32 vCPUs (Intel Xeon).", "HSE06 single point (24 atoms, 72 k-points, spin-polarised): 12 min on 16 vCPUs (Intel Xeon).", "Together these used 5.7 vCPU-hours."]}}